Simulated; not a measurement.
{"formula": "C5H4N2O5Sr", "space_group": "P2_1/c", "property": "Bader charges", "method": {"name": "r²SCAN+rVV10, with Bader's analysis of the density", "program": "our DFT code", "known_error": "In our tests on over 100 crystals, our DFT code's and VASP's mean charges of an element differed by 0.01 e in the median, and by about 0.3 e at most, in perchlorates, where our DFT code's match a calculation with all the electrons."}, "notes": ["Sites are numbered by element in the order of the structure's list, and are given only where an element's atoms differ by 0.05 e or more.", "A Bader charge is not an oxidation state: in a salt it's usually smaller, and in an alloy it also counts how the atoms share the space.", "Our own script averages the atoms' charges, and gives any maximum of the density on a bond between two like atoms of a non-metal or metalloid to those atoms.", "The remaining notes are on the crystal's structure and ground state.", "The gap in r²SCAN+rVV10 is typically 20 to 30% too narrow, by our tests."], "values": {"mean_charges_e": {"Sr": 1.71, "C": 0.88, "O": -1.3, "N": -0.76, "H": 0.47}, "charges_of_unlike_sites_e": {"C1": 1.78, "C2": 1.73, "C3": 0.43, "C4": 0.47, "C5": 0.0, "N1": -0.7, "N2": -0.82, "H1": 0.62, "H2": 0.63, "H3": 0.1, "H4": 0.54}, "mean_basin_volumes_Å3": {"Sr": 16.4, "C": 7.0, "O": 15.1, "N": 13.0, "H": 3.1}}, "structure": {"cell": {"a": 9.19, "b": 11.991, "c": 6.075, "beta": 98.57}, "sites": [["Sr", "4e", 0.0082, 0.1212, 0.2341], ["C", "4e", 0.1854, 0.1299, 0.7652], ["C", "4e", 0.2843, 0.5116, 0.6947], ["C", "4e", 0.3474, 0.1272, 0.778], ["C", "4e", 0.4202, 0.5779, 0.7011], ["C", "4e", 0.436, 0.0388, 0.7393], ["O", "4e", 0.1145, 0.0571, 0.6433], ["O", "4e", 0.1295, 0.2008, 0.8811], ["O", "4e", 0.1486, 0.708, 0.9702], ["O", "4e", 0.1609, 0.5563, 0.6168], ["O", "4e", 0.2946, 0.086, 0.2663], ["N", "4e", 0.42, 0.6852, 0.6348], ["N", "4e", 0.4387, 0.2123, 0.8541], ["H", "4e", 0.1515, 0.6567, 0.8458], ["H", "4e", 0.2487, 0.7374, 0.0161], ["H", "4e", 0.401, 0.5436, 0.1838], ["H", "4e", 0.4065, 0.2063, 0.3678]], "relaxed_in": "r²SCAN+rVV10", "starting_structure": "a measured one from the Crystallography Open Database"}, "ground_state": {"method": "r²SCAN+rVV10", "program": "our DFT code", "energy_above_hull_meV_per_atom": 150, "magnetic_order": "none"}, "run_times": {"this_property": ["Our DFT code, r²SCAN+rVV10 single point with Bader charges (68 atoms, 60 k-points): 46 s on 16 vCPUs (AMD EPYC)."]}}